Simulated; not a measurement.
{"series": "Capture at the levels of W_Ge in rutile GeO₂", "what_changes": "the charge", "about": "These values are gathered from the members' own records, and the series may have further members that aren't given here. A pair of members is compared in the methods that have both. The methods disagree on it if two put it in opposite orders, each by more than any stated margin, and it's otherwise too close to tell if one is within that margin. Signs are counted likewise. A percentage is null where the mean size is within the margin. Agreement between methods doesn't show that they're right.", "quantities": [{"quantity": "the level above the valence band, in eV", "methods_and_checks": ["DFT, in supercells of 120 to 224 sites, with the screened hybrid HSE06, r²SCAN with 1/ε∞ of exact exchange (DD-r²SCAN), the middle-range hybrid HISS and plain r²SCAN. Each has its own band edges and its own curves, along the line between the two charges' minima. A small v is a vacancy. HSE06's levels passed their lab check, missing 55 measured ones, mostly in Si, Ge and GaN, by 0.13 eV on average (10% of the gap), while HISS's and r²SCAN's failed it. HSE06's differences within a host missed by 0.14 eV, nearly their own mean size, its only three in oxides were about 0.4 eV too shallow, and no gate oxide or silicon nitride was checked."], "members": [{"member": "(+2/+1)", "HSE06": 1.51, "DD-r²SCAN": 1.96, "HISS": 1.95, "r²SCAN": 0.76}, {"member": "(+1/0)", "note": "It's outside the gap in r²SCAN.", "HSE06": 3.37, "DD-r²SCAN": 3.82, "HISS": 3.85, "r²SCAN": 2.61}], "agreement": {"margin": 0.03, "all methods": {"on_each_member's_sign": {"disagree": 0}, "on_each_pair's_order": {"disagree": 0}}, "DD-r²SCAN against HSE06": {"on_each_member's_sign": {"disagree": 0}, "on_each_pair's_order": {"disagree": 0}, "mean_difference": 0.45, "mean_absolute_difference_as_percent_of_the_mean_size": 18.4, "mean_absolute_difference_in_changes_between_members_as_percent_of_their_mean_size": 0.0}, "HISS against HSE06": {"on_each_member's_sign": {"disagree": 0}, "on_each_pair's_order": {"disagree": 0}, "mean_difference": 0.46, "mean_absolute_difference_as_percent_of_the_mean_size": 18.9, "mean_absolute_difference_in_changes_between_members_as_percent_of_their_mean_size": 2.2}, "r²SCAN against HSE06": {"on_each_member's_sign": {"disagree": 0}, "on_each_pair's_order": {"disagree": 0}, "mean_difference": -0.755, "mean_absolute_difference_as_percent_of_the_mean_size": 30.9, "mean_absolute_difference_in_changes_between_members_as_percent_of_their_mean_size": 0.5}}}, {"quantity": "the mean of the two charges' relaxation energies, in eV", "methods_and_checks": ["DFT, in supercells of 120 to 224 sites, with the screened hybrid HSE06, r²SCAN with 1/ε∞ of exact exchange (DD-r²SCAN), the middle-range hybrid HISS and plain r²SCAN. Each has its own band edges and its own curves, along the line between the two charges' minima. A small v is a vacancy. These missed their lab check: 20 in HSE06, mostly in GaN, were too large by 0.17 eV on average (53% of their mean), as an offset and not a factor, though changes within a host were good to 28%."], "members": [{"member": "(+2/+1)", "HSE06": 0.87, "DD-r²SCAN": 0.93, "HISS": 0.96, "r²SCAN": 0.8}, {"member": "(+1/0)", "note": "r²SCAN's rests on an extended curve.", "HSE06": 0.84, "DD-r²SCAN": 0.9, "HISS": 0.93, "r²SCAN": 0.74}], "agreement": {"margin": 0.03, "all methods": {"on_each_member's_sign": {"disagree": 0}, "on_each_pair's_order": {"agree": 0, "disagree": 0}}, "DD-r²SCAN against HSE06": {"on_each_member's_sign": {"disagree": 0}, "on_each_pair's_order": {"agree": 0, "disagree": 0}, "mean_difference": 0.06, "mean_absolute_difference_as_percent_of_the_mean_size": 7.0, "mean_absolute_difference_in_changes_between_members_as_percent_of_their_mean_size": 0.0}, "HISS against HSE06": {"on_each_member's_sign": {"disagree": 0}, "on_each_pair's_order": {"agree": 0, "disagree": 0}, "mean_difference": 0.09, "mean_absolute_difference_as_percent_of_the_mean_size": 10.5, "mean_absolute_difference_in_changes_between_members_as_percent_of_their_mean_size": 0.0}, "r²SCAN against HSE06": {"on_each_member's_sign": {"disagree": 0}, "on_each_pair's_order": {"agree": 0, "disagree": 0}, "mean_difference": -0.085, "mean_absolute_difference_as_percent_of_the_mean_size": 9.9, "mean_absolute_difference_in_changes_between_members_as_percent_of_their_mean_size": 100.0}}}, {"quantity": "the classical barrier to capturing an electron, in eV, where the level is in the gap and the curves give one under 2.5", "methods_and_checks": ["DFT, in supercells of 120 to 224 sites, with the screened hybrid HSE06, r²SCAN with 1/ε∞ of exact exchange (DD-r²SCAN), the middle-range hybrid HISS and plain r²SCAN. Each has its own band edges and its own curves, along the line between the two charges' minima. A small v is a vacancy. These missed their lab check: half of 16 in HSE06 were 0.12 to 2.3 eV where the measured activation energy is under 0.09, so a high one doesn't show that the real capture is slow."], "members": [{"member": "(+2/+1)"}, {"member": "(+1/0)", "HSE06": 0.06, "DD-r²SCAN": 0.02, "HISS": 0.02}]}, {"quantity": "the classical barrier to capturing a hole, in eV, where the level is in the gap and the curves give one under 2.5", "methods_and_checks": ["DFT, in supercells of 120 to 224 sites, with the screened hybrid HSE06, r²SCAN with 1/ε∞ of exact exchange (DD-r²SCAN), the middle-range hybrid HISS and plain r²SCAN. Each has its own band edges and its own curves, along the line between the two charges' minima. A small v is a vacancy. These missed their lab check: half of 16 in HSE06 were 0.12 to 2.3 eV where the measured activation energy is under 0.09, so a high one doesn't show that the real capture is slow."], "members": [{"member": "(+2/+1)", "r²SCAN": 0.0}, {"member": "(+1/0)"}]}]}